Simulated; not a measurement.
{"formula": "AgAl", "space_group": "P4/nmm", "property": "electric field gradients and quadrupole couplings", "method": {"name": "r²SCAN", "program": "dft", "known_error": "In our tests on 74 crystals, 83 quadrupole couplings of various elements lay typically 10% from the measured ones, and within 25% four times in five, though small ones can be far off."}, "notes": ["The gradients are for atoms at rest. Vzz is the tensor's principal value of largest size. A coupling is the size of eQVzz/h, for the isotope's tabulated quadrupole moment Q (Stone, IAEA, INDC(NDS)-0833, 2021)."], "caution": "Some of these results are doubtful; see the notes after them.", "structure": {"origin_choice": 2, "cell": {"a": 3.447, "c": 5.548}, "sites": [["Ag", "2c", 0.25, 0.25, 0.142], ["Al", "2c", 0.25, 0.25, 0.6339]], "relaxed_in": "r²SCAN", "starting_structure": "a calculated one from the Alexandria database"}, "values": {"sites": {"Ag": {"Vzz_1e21_V_per_m2": -4.99, "asymmetry": 0.0}, "Al": {"Vzz_1e21_V_per_m2": -1.69, "asymmetry": 0.0, "Vzz_axis": "along c (towards a neighbouring Ag)", "isotope": "27Al", "quadrupole_coupling_size_MHz": 5.99, "highest_NQR_line_MHz": 1.8}}}, "ground_state": {"method": "r²SCAN", "program": "dft", "energy_above_hull_meV_per_atom": 17, "magnetic_order": "none"}, "notes_on_the_results": {"notes": ["By Löwdin's projections, Al's p orbital along the axis of Vzz holds 0.95 electrons, and the two across it 0.74 each on average. These counts move charge from anions to cations, so they compare only between sites with like neighbours, and to about 0.03 electron. In our tests such counts followed large changes of a gradient, but not always those of about 10%.", "At Ag, a coarser mesh of k-points may change the gradient by up to a quarter, or by 0.04 × 10²¹ V/m² where it is small.", "The remaining notes are on the crystal's structure and ground state.", "Another structure of this formula, one from Alexandria in space group Pmmn, lies 17 meV per atom below the crystal."]}, "run_times": {"this_property": ["r²SCAN single point with electric field gradients (4 atoms, 14,336 k-points): 23 s on 16 vCPUs (Intel Xeon).", "r²SCAN single point with electric field gradients (4 atoms, 5,780 k-points): 38 s on 4 vCPUs (Intel Xeon).", "r²SCAN single point (4 atoms, 3,136 k-points): 18 s on 4 vCPUs (Intel Xeon).", "Together these used 9.9 vCPU-minutes."]}}